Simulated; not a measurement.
{"formula": "RbBi", "space_group": "P2_1/c", "property": "Bader charges", "method": {"name": "r²SCAN+rVV10, with Bader's analysis of the density", "program": "our DFT code", "known_error": "In our tests on over 100 crystals, our DFT code's and VASP's mean charges of an element differed by 0.01 e in the median, and by about 0.3 e at most, in perchlorates, where our DFT code's match a calculation with all the electrons."}, "notes": ["A Bader charge is not an oxidation state: in a salt it's usually smaller, and in an alloy it also counts how the atoms share the space.", "Our own script averages the atoms' charges, and gives any maximum of the density on a bond between two like atoms of a non-metal or metalloid to those atoms.", "The values leave out spin–orbit coupling.", "The remaining notes are on the crystal's structure and ground state.", "The ground state's band edges weren't searched for again with spin–orbit coupling, so its gap with that may be too wide. The ground state's two gaps alone don't show whether spin–orbit coupling has inverted the bands.", "Without spin–orbit coupling, the gap in r²SCAN+rVV10 of a compound of Pb, Bi or Po can be far wider than the real one, as it is in PbTe and Bi₂Te₃.", "With spin–orbit coupling a gap in r²SCAN+rVV10 is usually too narrow, unless the bands are inverted, so it needn't be nearer the real one than the gap without."], "caution": "The crystal's structure or ground state is in some doubt; see the notes after the results.", "values": {"mean_charges_e": {"Rb": 0.72, "Bi": -0.72}, "mean_basin_volumes_Å3": {"Rb": 32.3, "Bi": 54.9}}, "structure": {"cell": {"a": 14.756, "b": 7.439, "c": 13.919, "beta": 113.95}, "sites": [["Rb", "4e", 0.1051, 0.1985, 0.4682], ["Rb", "4e", 0.1556, 0.5772, 0.6869], ["Rb", "4e", 0.3485, 0.6283, 0.0487], ["Rb", "4e", 0.3807, 0.1337, 0.8603], ["Bi", "4e", 0.077, 0.7025, 0.3827], ["Bi", "4e", 0.1048, 0.0684, 0.7313], ["Bi", "4e", 0.3918, 0.1139, 0.1358], ["Bi", "4e", 0.4279, 0.6506, 0.8146]], "relaxed_in": "r²SCAN+rVV10", "starting_structure": "a calculated one from the Materials Project"}, "ground_state": {"method": "r²SCAN+rVV10", "program": "our DFT code", "energy_above_hull_meV_per_atom": 0, "magnetic_order": "none"}, "notes_on_the_results": {"notes": ["The remaining notes are on the crystal's structure and ground state.", "Learned potentials relaxed some other structures of this formula and put them higher, and DFT didn't calculate them, so one may still be lower."]}, "run_times": {"this_property": ["Our DFT code, r²SCAN+rVV10 single point with Bader charges (32 atoms, 32 k-points): 58 s on 16 vCPUs (AMD EPYC)."]}}